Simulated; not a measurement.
{"formula": "Sr2NbMoO6", "space_group": "C2/m", "property": "surface energy and band edges", "of": {"face": "(0 0 1)", "terminations": ["half a plane of O, with Mo at 0.90 Å beneath it as cut", "half a plane of O, with Sr at 0.30 Å beneath it as cut"]}, "method": {"name": "r²SCAN+U (U = 2.7 eV on Mo) on a slab", "program": "dft"}, "notes": ["The cut leaves half of one plane on each side, and a face that ends in a whole plane can have very different values.", "The cut breaks 23.2 Sr–O (2.53 to 3.10 Å), 8.9 Mo–O (2.09 to 2.10 Å) and 1.8 Nb–O (1.98 Å) bonds per nm², for the two new faces together.", "The slab's two sides differ, so its energy and stress are their means, and any pair of numbers is in the order of the terminations.", "With a U, the d or f electrons at a face may have several states, and no other was sought.", "The slab is bare and stoichiometric. A learned potential (PET-OMat) chose its cut.", "The remaining notes are on the crystal's structure and ground state.", "A non-collinear magnetic order, of which none was calculated, may be lower.", "The gap in r²SCAN+U may be too narrow, but a U on Mo or W can also open a gap in a crystal that is really a metal.", "r²SCAN+U can choose the wrong magnetic order, or give one to a crystal that really has none."], "caution": "Some of these results are doubtful; see the notes after them.", "values": {"mean_surface_energy_J_per_m2": null, "ionisation_energy_eV": null, "electron_affinity_eV": null}, "structure": {"cell": {"a": 9.859, "b": 5.691, "c": 5.743, "beta": 125.45}, "sites": [["Sr", "4i", 0.25, 0, 0.7558], ["Nb", "2a", 0, 0, 0], ["Mo", "2d", 0, 0.5, 0.5], ["O", "4i", 0.2423, 0, 0.3087], ["O", "8j", 0.0356, 0.2443, 0.7937]], "relaxed_in": "r²SCAN+U (U = 2.7 eV on Mo)", "starting_structure": "a calculated one, made by putting other elements into a structure from the Materials Project or the Crystallography Open Database and relaxing it with the learned potential PET-OMat", "slab": {"atoms": 100, "thickness_A": 23.4, "surface_cell": {"a": 5.69, "b": 9.86, "gamma": 90.0}}}, "ground_state": {"method": "r²SCAN+U", "program": "dft", "energy_above_hull_meV_per_atom": 0, "magnetic_order": "antiferromagnetic"}, "notes_on_the_results": {"notes": ["As cut, the slab has an electric field inside, from a polar cut or from charge that passes between its sides, and it wasn't relaxed. Another termination of this face needn't have one. Such a field tilts a slab's levels, and makes its energy depend on its thickness. So its figures are unreliable, and none is given as a value.", "The remaining notes are on the crystal's structure and ground state.", "The lowest calculated mixture of competing phases rests on the fitted energy of Mo, with which that metal's compounds are usually off by 0.1 eV for each of its atoms, and seldom by over 0.3. Alloys and other metal-rich compounds of Mo are left out in r²SCAN+U, and one of them might lower the mixture.", "In its magnetic order, a distortion shifts atoms by up to 0.04 Å, which is averaged out in the structure that is given."], "on_the_method": {"known_error": "None applies, since it gives no value."}}, "run_times": {"this_property": ["The learned potential PET-OMat, first guess at the structure, which DFT may not use (20 atoms): 11 s on 4 vCPUs (AMD EPYC).", "The learned potential PET-OMat, screening and relaxations of candidate slabs, 4 runs: from 60 s (at most 96 atoms, 1 face) to 12 min (at most 200 atoms, 3 faces) on 16 vCPUs, summing to 19 min.", "r²SCAN+U single point, 19 runs (spin-polarised): from 10 s (20 atoms, 54 k-points) to 8.0 min (100 atoms, 12 k-points, cell with vacuum) on 16 vCPUs, summing to 38 min.", "r²SCAN+U single point (100 atoms, 60 k-points, spin-polarised, cell with vacuum): 10 min on 32 vCPUs (AMD EPYC).", "r²SCAN+U relaxation in a fixed cell, 6 runs (spin-polarised, cell with vacuum): from 56 s (40 atoms, 9 k-points, 6 steps) to 3.9 min (100 atoms, 6 k-points, 11 steps) on 16 vCPUs (AMD EPYC), summing to 11 min.", "r²SCAN+U single point with band energies, 4 runs (spin-polarised): from 9 s (20 atoms, 36 k-points, bands at 1 k-point) to 9.2 min (100 atoms, 12 k-points, bands at 22 k-points, cell with vacuum) on 16 vCPUs, summing to 19 min.", "HSE06 single point with band energies (20 atoms, 36 k-points, bands at 3 k-points, spin-polarised): 39 s on 16 vCPUs (AMD EPYC).", "PBEsol+U single point (20 atoms, 12 k-points, spin-polarised): 8 s on 4 vCPUs (AMD EPYC).", "HSE06 single point (20 atoms, 36 k-points, spin-polarised): 3.5 min on 16 vCPUs (AMD EPYC).", "HSE06 single point, 3 runs (spin-polarised, cell with vacuum): from 2.9 min (60 atoms, 4 k-points) to 5.1 min (60 atoms, 6 k-points) on 16 vCPUs, summing to 11 min.", "Together these used 33 vCPU-hours.", "These runs were for 5 cuts of its faces together."]}}